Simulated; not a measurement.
{"formula": "SrGaGe", "space_group": "P6_3/mmc", "property": "optical response and colour of a metal", "method": {"name": "r²SCAN", "program": "dft", "known_error": "In our tests on 21 metals, its reflectance near 633 nm missed the measured one by 4 percentage points in the median, but by 19 to 28 in copper, TiN and AuAl₂, and in an earlier test by 38 in VN."}, "notes": ["The spectrum is that of independent particles, without local fields or spin–orbit coupling. The free electrons' damping isn't calculated, but taken as 0.1 eV. The transitions between bands are smeared by 0.1 eV, and their lifetimes, which would smooth peaks and dips, are left out.", "The lowest plasmon is taken as the first energy at which ε₁ rises through zero with an ε₂ under 2, or under 5 if that zero is sharp. The strongest peak of energy loss can lie far higher. Over 8 eV ε₁ often grazes zero, so the plasmon can be many eV wide, and another zero could have counted. Its energy hasn't been tested against measurement."], "caution": "The crystal's structure or ground state is in some doubt; see the notes after the results.", "values": {"unscreened_plasma_energy_of_free_electrons_eV": 2.86, "least_unscreened_plasma_energy_over_polarisations_eV": 2.47, "polarisation_of_plasmon_and_onset": "along c", "lowest_plasmon_eV": 12.9, "interband_onset_eV": null, "reflectance_percent": {"450 nm": 42, "550 nm": 41, "633 nm": 43, "650 nm": 43}, "permittivity_at_633_nm": {"ε1": 9.2, "ε2": 13}, "dip_in_reflectance": {"wavelength_nm": 570, "reflectance_percent": 41}, "interband_ε2": {"0.5 eV": 6.5, "0.75 eV": 21, "1 eV": 13, "1.25 eV": 12, "1.5 eV": 11, "2 eV": 12, "3 eV": 16, "5 eV": 7.0}, "colour_CIELAB": {"L*": 71, "a*": 0, "b*": -1, "C*": 1}, "sunlight_absorbed_by_an_opaque_piece_percent": 53, "daylight_through_a_10_nm_film_percent": 37, "width_of_hyperbolic_range_eV": 0.23, "absorption_of_a_small_sphere_in_water_um2_per_um3": {"400 to 700 nm": 13, "700 to 1350 nm": 7.0}, "mean_interband_ε2_from_800_to_2500_nm": 14}, "structure": {"cell": {"a": 4.256, "c": 19.039}, "sites": [["Sr", "2a", 0, 0, 0], ["Sr", "2b", 0, 0, 0.25], ["Ga", "4f", "1/3", "2/3", 0.1437], ["Ge", "4f", "1/3", "2/3", 0.6122]], "relaxed_in": "r²SCAN", "starting_structure": "a calculated one from the Materials Project"}, "ground_state": {"method": "r²SCAN", "program": "dft", "energy_above_hull_meV_per_atom": 0, "magnetic_order": "none"}, "notes_on_the_results": {"notes": ["A reflectance is a flat surface's at normal incidence, and the colour is that of its mirror reflection in daylight. They and ε are means over polarisations. The film is free-standing, and the sunlight is AM1.5G. The sphere is far smaller than the wavelength, and a value for a range is a mean over photon energy. The dip is the lowest clear local minimum from 390 to 750 nm, and its place is only rough.", "The crystal is so anisotropic that the film is calculated from the whole tensor of ε, and not from its mean. The film's value is the daylight that passes through flat grains which are much wider than the wavelength, averaged over all their orientations, for unpolarised light that falls face on. A single crystal 10 nm thick would pass 20 to 43%, depending on its orientation. A film whose grains are far smaller than its thickness would pass 31%, by Bruggeman's effective medium. We haven't tested either model of the grains against a measured film, and grains of a size between them can give a value outside both.", "The free electrons' plasma energy is 2.86 eV (2.5 across c and 3.5 along c). The plasmon is given for light polarised along c, where the crystal conducts best. That polarisation's ε₁ first rises through zero at 0.48 eV, but with an ε₂ of 19 that is too damped to count as a plasmon. The lowest zero that is sharp, or has little loss, is the plasmon at 12.90 eV.", "Up to 8 eV, the mean ε₂ of the transitions between bands has local peaks of 23 at 0.7 eV and 20 at 2.5 eV. For light polarised along c, the ε₂ of the transitions between bands is already over 1 at 0.3 eV, the lowest energy that is looked at, so no onset is given. A clear window, in which it stays under 1 just above the plasmon, is looked for only where the plasmon lies under 5 eV.", "At 633 nm, by axis, ε is 14 + 16i across c and −0.94 + 5.5i along c. Depending on the polarisation, it reflects 46% across c and 37% along c, a contrast of 9 points.", "Between 0.5 and 5 eV, a small sphere of it in water absorbs with its most prominent peak at 2.04 eV, where its cross-section for each volume is 15 μm² per μm³ and ε is −0.64 + 4.9i for the polarisation that absorbs most. By 5 eV that cross-section has risen further, to 66. The sphere's plasmon needs ε₁ near −3.5 and a small ε₂.", "From 1.20 eV to 1.43 eV the crystal is hyperbolic: ε₁ is negative for one polarisation and positive for another, and in both larger in size than ε₂. The loss matters least at 1.28 eV, where ε is 18 + 13i across c and −11 + 11i along c. Its lower end is set by the negative ε₁, and just beyond it ε is −14 + 14i along c. Its upper end is set by the negative ε₁, and just beyond it ε is −7.6 + 7.6i along c.", "The remaining notes are on the crystal's structure and ground state.", "Learned potentials relaxed some other structures of this formula and put them higher, and DFT didn't calculate them, so one may still be lower."]}, "run_times": {"this_property": ["r²SCAN single point with independent-particle optics (12 atoms, 300 k-points, 103 empty bands): 20 min on 4 vCPUs (AMD EPYC)."]}}